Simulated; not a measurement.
{"formula": "Ba2Mg2Zn3", "space_group": "C2/m", "property": "optical response and colour of a metal", "method": {"name": "r²SCAN", "program": "dft", "known_error": "In our tests on 21 metals, its reflectance near 633 nm missed the measured one by 4 percentage points in the median, but by 19 to 28 in copper, TiN and AuAl₂, and in an earlier test by 38 in VN."}, "notes": ["The spectrum is that of independent particles, without local fields or spin–orbit coupling. The free electrons' damping isn't calculated, but taken as 0.1 eV. The transitions between bands are smeared by 0.1 eV, and their lifetimes, which would smooth peaks and dips, are left out.", "A reflectance is a flat surface's at normal incidence, and the colour is that of its mirror reflection in daylight. They and ε are means over polarisations. The film is free-standing and has that mean ε, and the sunlight is AM1.5G. The sphere is far smaller than the wavelength, and a value for a range is a mean over photon energy.", "The lowest plasmon is taken as the first energy at which ε₁ rises through zero with an ε₂ under 2, or under 5 if that zero is sharp. The strongest peak of energy loss can lie far higher. Over 8 eV ε₁ often grazes zero, so the plasmon can be many eV wide, and another zero could have counted. Its energy hasn't been tested against measurement."], "values": {"unscreened_plasma_energy_of_free_electrons_eV": 3.46, "least_unscreened_plasma_energy_over_polarisations_eV": 3.02, "polarisation_of_plasmon_and_onset": "in the direction in which the crystal conducts best", "lowest_plasmon_eV": 9.47, "interband_onset_eV": null, "reflectance_percent": {"450 nm": 62, "550 nm": 64, "633 nm": 63, "650 nm": 63}, "permittivity_at_633_nm": {"ε1": -8.4, "ε2": 18}, "interband_ε2": {"0.5 eV": 77, "0.75 eV": 69, "1 eV": 44, "1.25 eV": 30, "1.5 eV": 23, "2 eV": 17, "3 eV": 9.0, "5 eV": 2.7}, "plasmonic_quality_−ε1/ε2_at_633_nm": 0.47, "colour_CIELAB": {"L*": 84, "a*": -2, "b*": 1, "C*": 2}, "sunlight_absorbed_by_an_opaque_piece_percent": 34, "daylight_through_a_10_nm_film_percent": 25, "width_of_hyperbolic_range_eV": 0.0, "absorption_of_a_small_sphere_in_water_um2_per_um3": {"400 to 700 nm": 19, "700 to 1350 nm": 5.0}, "mean_interband_ε2_from_800_to_2500_nm": 47}, "structure": {"cell": {"a": 12.607, "b": 4.862, "c": 7.45, "beta": 126.05}, "sites": [["Ba", "4i", 0.3356, 0, 0.2144], ["Mg", "4i", 0.3602, 0, 0.7243], ["Zn", "2a", 0, 0, 0], ["Zn", "4i", 0.0686, 0, 0.3986]], "relaxed_in": "r²SCAN", "starting_structure": "a calculated one from the Alexandria database"}, "ground_state": {"method": "r²SCAN", "program": "dft", "energy_above_hull_meV_per_atom": 72, "magnetic_order": "none"}, "notes_on_the_results": {"notes": ["The free electrons' plasma energy is 3.46 eV (3.8 at 11° from c, 3.5 along b and 3.0 at 25° from a). The plasmon is given for light polarised in the direction in which the crystal conducts best. With the transitions between bands, the lowest plasmon lies at 9.47 eV, where that polarisation's ε₁ rises through zero and ε₂, with the free electrons' part, is 0.40.", "For light polarised in the direction in which the crystal conducts best, the ε₂ of the transitions between bands is already over 1 at 0.3 eV, the lowest energy that is looked at, so no onset is given. A clear window, in which it stays under 1 just above the plasmon, is looked for only where the plasmon lies under 5 eV.", "At 633 nm, by axis, ε is −14 + 17i at 4° from c, −8.8 + 19i nearly perpendicular to the bc plane and −2.9 + 17i along b. Depending on the polarisation, the reflectance runs from 54 to 70%, a contrast of 15 points by the unrounded values.", "The absorption of a small sphere of it in water has no strong, clear peak between 0.5 and 5 eV, but rises to 190 μm² per μm³ by 5 eV. The sphere's plasmon needs ε₁ near −3.5 and a small ε₂.", "From 0.41 eV to 0.79 eV, ε₁ is negative for one polarisation and positive for another. But to count as hyperbolic it has to be larger in size than ε₂ in both, and no such range is 0.05 eV wide. Within that stretch it comes nearest at 0.60 eV, where ε is −25 + 62i along b and 25 + 79i at 61° from c."]}, "run_times": {"this_property": ["r²SCAN single point with independent-particle optics (7 atoms, 360 k-points, 101 bands, k·p interpolation between the k-points): 1.9 min on 4 vCPUs (AMD EPYC)."]}}